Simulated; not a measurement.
{"what": "the O 1s XPS line, atom by atom", "series": ["the O 1s line in this stack, by the atom's bonds and depth, with typical atoms of the commonest and the most unlike bondings", "the O 1s line of O in each bonding at an interface, from that of the amorphous HfO₂ there, by the stack"], "stack": "HfO₂ on GaAs(110)", "model": "The clean cell has 217 atoms and is 11.3 × 12.0 Å in the plane. It repeats 16 Å of GaAs and 11 Å of amorphous HfO₂, with no vacuum. The cell is a periodic stack of 16 Å of GaAs(110), at its own r²SCAN lattice in the plane, and 11 Å of amorphous HfO₂, of about 9.7 g/cm³. The channel's two faces have 10 As–Hf, 10 Ga–O, 2 Ga–H and 2 As–H bonds. The film has just enough oxygen to close every shell. The learned potentials NEP89 and PET-MAD melted the film and cooled it over about 160 ps, with restraints that kept the faces' chosen bonds, the layers and a small dipole, and kept it from crystallising. It was chosen from several such quenches for a clean gap and a weak field in the channel, in r²SCAN. r²SCAN made and undid 12 defects in it, to let it settle, and relaxed its atoms and its period. A real interface has many local structures, and this is only one model. Its faces' As was allowed to bond to the film's metal but not to O, which sets a large dipole. One As atom there is threefold. In HSE06 the film's bands, and probably its defects' levels with them, lie 1.1 eV lower against the channel than on a cation-terminated (001) face, and the barrier for electrons is 1.0 eV in place of 2.1.", "method": "XPS binding energies by ΔSCF in VASP 6.6.1, with plane waves to 420 eV and PAW potentials, in the screened hybrid HSE06, the meta-GGA r²SCAN and the GGA PBEsol, each self-consistent. A binding energy is the total energy with one core electron taken from one atom, less the ground state's, with the atoms held. The valence electrons relax about the hole. The hole is spherical and has no spin, and the other core electrons are frozen, so there are no multiplets, spin–orbit splittings, satellites or widths. The structures were relaxed beforehand in our DFT code's HSE06. The runs have the one k-point (¼, ¼, ¼). The electron leaves the cell, and the hole's periodic images are removed by this study's own solution of Komsa and Pasquarello's model, with the layers' calculated optical permittivities. That leaves a lone hole at its nearest interface, with the thick layer on each side going on for ever, and with any layer of under 8.5 Å between them as it is. No layer has free carriers. The PAW files are As_GW, Ga_d, H, Hf_sv_GW and O. VASP's warning from BRMIX comes once, as a charged cell's run starts from neutral atoms' densities, and is harmless there. Where mixing didn't settle, a run went on by direct minimisation, and any error from FEXCP is that first try's.", "known_errors": "Against measurements, this study's HSE06 values (r²SCAN's at metals) were off on average by 0.32 eV (28.4%) in 55 shifts of atoms at interfaces or defects (with the right sign in 50 of the 51 of 0.3 eV or more), 0.33 eV (12.1%) in 16 shifts between layers (with the right sign in 16 of the 16 of 0.3 eV or more) and 0.42 eV (42% of a typical shift of 1 eV) in 38 lines counted from another element's or from a metal's Fermi level. Our marks are 25% with nine right signs in ten for each of the first two groups, and 0.5 eV for the third. By those, the first misses. Without GeO₂'s values, whose miss led us to change Ge's PAW file, the first group was 0.29 eV (26.6%) off, and the first misses. 49 more measured values have no calculated one. A measured peak's assignment to a bonding is itself often inferred, and some were measured on another shell, as Ga's and Ge's 3d. Of the shifts in the first two groups, O's 12 were 0.50 eV (32.1%) off. As a test of the frozen core, HSE06's shifts between gas molecules were set against all-electron ΔSCF in PySCF: O 1s was, on average over 15 shifts, 0.02 eV (1%) off. In r²SCAN, a cell of twice the area moved six shifts in three clean stacks by up to 0.04 eV (4% of a shift of 1 eV), and a 4 × 4 mesh of k-points by up to 0.01. A shift between two layers includes this model's interface dipole. Its error can only be judged from the band offsets, which have the functional's own error too. In our DFT code's HSE06 its barrier for holes from GaAs into amorphous HfO₂, as a mean over its interfaces, is 0.92 eV (38%) over the median of 3 laboratories' measurements, which span 0.8 eV.", "conventions": "A shift is positive where the binding energy is higher, and counts from a layer's mean line in the clean stack: O 1s from that of the amorphous HfO₂. A mean line is that of the layer's regular inner atoms, with their mean initial state and the mean screening of up to three of them. A shift's initial-state part is that of the core's Kohn–Sham level in the ground state, and its final-state part is the rest, which comes from how the hole is screened. Each binding energy is calculated as a difference from the same line in a gas, and put on an absolute scale by the measured O 1s at 539.9 eV in H₂O (as given in Huang, J. Chem. Theory Comput., 20, 7990, 2024). A shift uses no measured value. The valence edge of GaAs is its bulk's, at the layer's middle in the clean stack, in each functional's own bands, and a crystal's includes spin–orbit coupling. Its distance from this cell's last filled level is our DFT code's, with r²SCAN's for PBEsol. A measurement from the Fermi level is higher by that level's height over the edge. An IAO charge is an atom's charge in our DFT code's intrinsic atomic orbitals, in HSE06, without the hole. Atoms keep their numbers in the clean stack. A depth counts from the plane that divides two layers, which an interface's own atoms can lie on either side of. Interface 1 is the upper (110) face of GaAs under HfO₂. Interface 2 is the lower (110) face of GaAs under HfO₂.", "mean_lines": [{"line": "O 1s", "layer": "amorphous HfO₂", "inner_atoms": 39, "of_which_a_hole_counts_in_the_mean": 3, "shift_eV": "the zero", "O 1s binding energy from the valence edge of GaAs, eV": {"HSE06": 530.73, "r²SCAN": 530.95, "PBEsol": 531.2}, "standard_deviation_of_their_initial_state_shifts_in_PBEsol_eV": 0.27, "slope_of_the_layer's_initial_state_shifts_along_z_in_PBEsol_eV_per_nm": -0.17, "part of the line that is screening by the other layers, in the continuum model, eV": -0.08}], "atoms_with_a_hole": [{"atom": "O97", "place": "at interface 1", "bonds_angstrom": {"Ga85": 1.818, "Hf162": 1.886}, "bond_angles_degrees": [149], "iao_charge": -0.74, "O 1s shift, eV": {"HSE06": -1.46, "r²SCAN": -1.4, "PBEsol": -1.34}, "parts_of_PBEsol's_shift_eV": {"initial_state": -1.0, "final_state": -0.34}}, {"atom": "O135", "place": "2.0 Å into the amorphous HfO₂ from interface 1", "bonds_angstrom": {"Hf182": 1.988, "Hf172": 2.114, "Hf154": 2.142}, "bond_angles_degrees": [89, 107, 155], "iao_charge": -0.73, "O 1s shift, eV": {"HSE06": -0.37, "r²SCAN": -0.36, "PBEsol": -0.33}, "parts_of_PBEsol's_shift_eV": {"initial_state": -0.19, "final_state": -0.14}}, {"atom": "O143", "place": "2.6 Å into the amorphous HfO₂ from interface 1", "bonds_angstrom": {"Hf174": 1.932, "Hf162": 1.942}, "bond_angles_degrees": [144], "iao_charge": -0.73, "O 1s shift, eV": {"HSE06": -0.84, "r²SCAN": -0.78, "PBEsol": -0.77}, "parts_of_PBEsol's_shift_eV": {"initial_state": -0.67, "final_state": -0.1}}, {"atom": "O120", "place": "4.2 Å into the amorphous HfO₂ from interface 1", "bonds_angstrom": {"Hf181": 2.064, "Hf182": 2.081, "Hf207": 2.102}, "bond_angles_degrees": [103, 123, 135], "iao_charge": -0.77, "O 1s shift, eV": {"HSE06": 0.39, "r²SCAN": 0.39, "PBEsol": 0.35}, "parts_of_PBEsol's_shift_eV": {"initial_state": 0.32, "final_state": 0.03}}, {"atom": "O193", "place": "4.9 Å into the amorphous HfO₂ from interface 2", "bonds_angstrom": {"Hf117": 2.028, "Hf190": 2.076, "Hf205": 2.152}, "bond_angles_degrees": [98, 103, 131], "iao_charge": -0.77, "O 1s shift, eV": {"HSE06": -0.35, "r²SCAN": -0.34, "PBEsol": -0.33}, "parts_of_PBEsol's_shift_eV": {"initial_state": -0.37, "final_state": 0.04}}, {"atom": "O203", "place": "4.8 Å into the amorphous HfO₂ from interface 2", "bonds_angstrom": {"Hf181": 2.171, "Hf147": 2.2, "Hf207": 2.22, "Hf149": 2.247}, "iao_charge": -0.8, "O 1s shift, eV": {"HSE06": 0.14, "r²SCAN": 0.12, "PBEsol": 0.13}, "parts_of_PBEsol's_shift_eV": {"initial_state": 0.17, "final_state": -0.04}}, {"atom": "O116", "place": "4.7 Å into the amorphous HfO₂ from interface 2", "bonds_angstrom": {"Hf207": 2.076, "Hf184": 2.12, "Hf141": 2.154}, "bond_angles_degrees": [103, 123, 123], "iao_charge": -0.79, "O 1s shift, eV": {"HSE06": -0.04, "r²SCAN": -0.02, "PBEsol": -0.02}, "parts_of_PBEsol's_shift_eV": {"initial_state": 0.05, "final_state": -0.07}}, {"atom": "O194", "place": "1.8 Å into the amorphous HfO₂ from interface 2", "bonds_angstrom": {"Hf177": 2.147, "Hf152": 2.171, "Hf192": 2.215, "Hf214": 2.335}, "iao_charge": -0.79, "O 1s shift, eV": {"HSE06": 0.04, "r²SCAN": 0.04, "PBEsol": 0.04}, "parts_of_PBEsol's_shift_eV": {"initial_state": 0.26, "final_state": -0.22}}, {"atom": "O105", "place": "0.6 Å into the amorphous HfO₂ from interface 2", "bonds_angstrom": {"Ga4": 1.97, "Hf200": 2.052, "Hf177": 2.076}, "bond_angles_degrees": [100, 107, 131], "iao_charge": -0.75, "O 1s shift, eV": {"HSE06": -0.16, "r²SCAN": -0.15, "PBEsol": -0.18}, "parts_of_PBEsol's_shift_eV": {"initial_state": 0.11, "final_state": -0.29}}], "agreement_of_the_functionals_on_those_shifts": {"margin": 0.1, "all methods": {"on_each_atom's_sign": {"agree": 7, "disagree": 0, "too_close_to_tell": 2}, "on_each_pair's_order": {"agree": 33, "disagree": 0, "too_close_to_tell": 3}}, "r²SCAN against HSE06": {"on_each_atom's_sign": {"agree": 7, "disagree": 0, "too_close_to_tell": 2}, "on_each_pair's_order": {"agree": 33, "disagree": 0, "too_close_to_tell": 3}, "mean_difference": 0.0167, "mean_absolute_difference_as_percent_of_the_mean_size": 5.0, "mean_absolute_difference_in_changes_between_atoms_as_percent_of_their_mean_size": 4.7}, "PBEsol against HSE06": {"on_each_atom's_sign": {"agree": 7, "disagree": 0, "too_close_to_tell": 2}, "on_each_pair's_order": {"agree": 33, "disagree": 0, "too_close_to_tell": 3}, "mean_difference": 0.0222, "mean_absolute_difference_as_percent_of_the_mean_size": 9.0, "mean_absolute_difference_in_changes_between_atoms_as_percent_of_their_mean_size": 9.0}}, "PBEsol's initial-state shifts of all the O atoms, with no hole": [{"layer": "amorphous HfO₂", "bonded_to": "one Ga and one Hf", "atoms": 1, "mean_eV": -1.0}, {"layer": "amorphous HfO₂", "bonded_to": "two Hf and one Ga", "atoms": 9, "mean_eV": -0.02, "range_eV": [-0.58, 0.47]}, {"layer": "amorphous HfO₂", "bonded_to": "two Hf", "atoms": 3, "mean_eV": -0.54, "range_eV": [-0.67, -0.36]}, {"layer": "amorphous HfO₂", "bonded_to": "three Hf", "atoms": 50, "mean_eV": -0.1, "range_eV": [-0.57, 0.46]}, {"layer": "amorphous HfO₂", "bonded_to": "four Hf", "atoms": 15, "mean_eV": 0.19, "range_eV": [-0.32, 0.49]}], "median minutes for one hole on 32 CPUs, with each functional starting from the last one's orbitals": {"PBEsol": 8.2, "r²SCAN": 8.7, "HSE06": 47.1}, "run_times": ["single points of the ground state in VASP, in PBEsol, then r²SCAN, then HSE06 (217 atoms): 3,605 s on 32 vCPUs (AMD EPYC).", "single points with a core hole in VASP, in PBEsol, then r²SCAN, then HSE06, 9 runs (217 atoms): 3,237 to 5,811 s each on 32 vCPUs (AMD EPYC, Intel Xeon)."]}